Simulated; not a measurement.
{"material": "A free film of monoclinic (P2₁/c) HfO2 with (011) faces, 8 layers of cations thick, at its crystal's own lattice, with 3 × (NH3 taken up) on each face of the cell", "series": ["A free film of monoclinic (P2₁/c) HfO2 with (011) faces, 8 layers of cations thick, at its crystal's own lattice, with both faces ended alike. What changes is the ending.", "A free film of monoclinic (P2₁/c) HfO2 with (011) faces, 8 layers of cations thick, at its crystal's own lattice, with n × (NH3 taken up) on each face of the cell. What changes is the number n.", "A free film of a compound in the phase monoclinic (P2₁/c) with (011) faces, 8 layers of cations thick, at its crystal's own lattice, with 3 × (NH3 taken up) on each face of the cell. What changes is the compound.", "A free film of HfO2 with faces that come from the fluorite cube's {110}, 8 layers of cations thick, at its crystal's own lattice, with 3 × (NH3 taken up) on each face of the cell. What changes is the phase and its face."], "method": "Plane-wave PAW DFT in VASP 6.6.1, with static nuclei and a 600 eV cutoff, on a neutral periodic film of Hf16O32H18N6 with 14 Å of vacuum and a dipole correction. It was cut from the crystal's r²SCAN+rVV10 structure (indexed on a cell of 5.087, 5.183 and 5.249 Å at 90.0°, 99.3° and 90.0°), with a face of 5.087 × 7.377 Å at 83.4°. Energies are on a 3×1 k-mesh that is shifted off Γ. Levels are on a 2×2 one with Γ, which can miss a band's edge, and so are HSE06's energies, as differences from r²SCAN+rVV10's. One-shot HSE06 is HSE06's energy and levels on r²SCAN+rVV10's orbitals, without self-consistency. There is no vibrational energy, substrate or electrode. The learned potential PET-MAD, with an electrostatic term of ours, relaxed 980 arrangements of a face on 2 cuts of the crystal, with the inside held, and then 59 whole films. It also relaxed 2 starts made from the forms that like films take at another thickness or strain, in a smaller cell or in a like compound. With steps from PET-MAD, r²SCAN+rVV10 relaxed 5 structures, and this is the lowest that keeps the phase. The others ended +0.14, +0.15, +0.28 and +0.30 eV from it. No larger cell was searched, and no other phase unless this film or a like one fell into it. Every atom was free, with no symmetry. The other functionals' values are single points on that structure and on its crystal's. By our own marks, a film keeps its phase if at most a twentieth of its middle layers' bonds break, as few are new, and as vectors they lie within 0.42 Å of the crystal's on average. A bond that moves by over 1.2 Å counts as broken.", "known_errors": ["r²SCAN+rVV10's adsorption energies of water, with no vibrations, against 10 heats measured on oxides' powders: 39% off on average (our mark is 25%), and 10 are too large in size; the changes between them are 59% off (mark 50%), and 26 of 33 go the right way. This missed our marks.", "r²SCAN+rVV10's adsorption energies of water and ammonia, with no vibrations, against 6 from thermal desorption off single faces of TiO2 and MgO: 24% off on average (our mark is 25%), and 5 are too large in size; the changes between them are 40% off (mark 50%), and 6 of 6 go the right way. This met our marks.", "r²SCAN+rVV10's surface energies with water, against 7 measured on powders: 62% off on average (our mark is 25%), and 0 are too large in size; the changes between them are 92% off (mark 50%), and 13 of 17 go the right way. This missed our marks.", "The crystals' ionisation energies in HSE06, one-shot or self-consistent, against 9 from photoemission on oxides and GaN: 7% off on average (our mark is 10%), and 3 are too large in size; the changes between them are 71% off (mark 50%), and 24 of 27 go the right way. This missed our marks.", "A search with twice the effort, from another seed, found a lower form, by over 0.02 J/m², in 3 of 34 films with an ending or moved ions that keep their phase. The largest gain was 0.09 J/m², or 8% of their mean surface energy.", "The records give the forms so found, but a film with no such start may have missed as much.", "With hydrogen on the faces, the levels depend on which of several nearly tied arrangements is lowest. In 33 of our first 94 watered films with several forms, those within 0.1 eV of each other differed by over 0.5 eV in the vacuum's step, and by up to 1.9 eV, or 30% of an ionisation energy.", "In PBEsol, Quantum ESPRESSO's energies for each area differ from VASP's by 1.1% on average, in 82 of our bare films.", "On average over the 348 of our bare HfO2 films that had both, one-shot HSE06 differs from self-consistent HSE06 by 0.3% in the energy for each area, +0.05 eV (+0.6%) in the ionisation energy and +0.13 eV (+2.5%) in the gap.", "Another code, our DFT code, with its own PAW files, puts the polar, antipolar and tetragonal crystals' r²SCAN+rVV10 energies over the monoclinic's within 2.1 meV per cation of VASP's, and within 3.5%."], "thickness_at_the_crystal's_density_nm": 1.47, "r²SCAN+rVV10_phase": "Of the 78 bonds that its middle has as cut, it has broken 0, and it has made 0 new. As vectors they lie 0.04 Å from the crystal's. The coordination there is 6.7. So it keeps its phase.", "energies": {"about": "The film's energy over that of its crystal and the gases, for the area of its two faces, so it's their mean. The cell takes up 6 NH3, as free molecules at 0 K.", "surface_energy_J_per_m2": {"r²SCAN+rVV10": 0.341, "r²SCAN": 0.336, "PBEsol": 0.244, "LDA": -0.02, "one-shot HSE06": 0.423, "spread_as_percent_of_the_main_value": 130}, "the_compound's_usual_phase": "monoclinic (P2₁/c)", "the_film's_energy_over_that_phase's_crystal_and_the_gases_meV_per_cation": {"r²SCAN+rVV10": 99.3, "r²SCAN": 97.8, "PBEsol": 70.9, "LDA": -5.8, "one-shot HSE06": 122.9}, "coverage": "8.05 × (NH3 taken up) per nm²", "energy_of_the_change_from_the_bare_film_eV": {"for": "each (NH3 taken up)", "r²SCAN+rVV10": -1.274, "r²SCAN": -1.098, "PBEsol": -1.078, "LDA": -1.436, "one-shot HSE06": -0.924, "methods_agree_on_the_sign": "yes"}}, "r²SCAN+rVV10_stress": {"about": "The film's stress beyond its crystal's, as the mean of its two faces. It's positive where a face would shrink, and x is along the cell's first axis.", "surface_stress_N_per_m": {"xx": -1.0, "yy": 0.87, "xy": 0.41}}, "levels_eV": {"the_top's_vacuum_over_the_bottom's": {"r²SCAN+rVV10": -0.12, "r²SCAN": -0.11, "PBEsol": -0.14, "LDA": -0.16}, "about_the_edges": "Against the vacuum beside each face. The film's own edges are its last filled and first empty levels, wherever in the film they lie. The crystal's edges are those of the bulk, placed by the mean potential at the middle layers' cations, so they leave out surface states and confinement.", "the_film's_own_edges": {"r²SCAN+rVV10": {"top": {"ionisation_energy": 4.18, "electron_affinity": 0.71}, "bottom": {"ionisation_energy": 4.29, "electron_affinity": 0.82}, "gap": 3.47}, "one-shot HSE06": {"top": {"ionisation_energy": 4.88, "electron_affinity": 0.74}, "bottom": {"ionisation_energy": 4.99, "electron_affinity": 0.85}, "gap": 4.14}}, "the_crystal's_edges": {"r²SCAN+rVV10": {"top": {"ionisation_energy": 4.31, "electron_affinity": -0.24}, "bottom": {"ionisation_energy": 4.43, "electron_affinity": -0.13}, "gap": 4.56}, "one-shot HSE06": {"top": {"ionisation_energy": 5.05, "electron_affinity": -0.71}, "bottom": {"ionisation_energy": 5.16, "electron_affinity": -0.59}, "gap": 5.75}}, "change_in_the_crystal's_ionisation_energy_from_the_bare_film_as_the_faces'_mean": {"r²SCAN+rVV10": -1.99, "one-shot HSE06": -2.0, "methods_agree_on_the_sign": "yes"}}, "r²SCAN+rVV10_structure": {"about": "Coordinations are Hoppe's effective ones, with their weighted bond lengths. An anion's charge is Bader's, with its hydrogens'. A face's anions are those down to 1.2 Å under its outer layer of cations.", "space_group_within_0.05_A": "P1", "its_cut_leaves_two_like_faces": true, "the_crystal": {"coordination": 6.8, "bond_A": 2.125, "bader_charge_e": 2.65, "anions": ["4 O on 3 cations at 2.08 Å, -1.30 e", "4 O on 4 cations at 2.19 Å, -1.35 e"]}, "layers_of_cations_from_the_top": {"coordination": [6.7, 6.7, 6.7, 6.7, 6.7, 6.8, 6.8, 6.7], "bond_A": [2.142, 2.121, 2.122, 2.124, 2.124, 2.124, 2.133, 2.144], "bader_charge_e": [2.63, 2.65, 2.65, 2.65, 2.65, 2.65, 2.64, 2.62]}, "spacings_between_them_A": [1.484, 2.15, 1.523, 2.149, 1.519, 2.162, 1.479], "their_changes_from_the_crystal's_percent": [-2.6, 0.5, 0.0, 0.4, -0.3, 1.0, -2.9], "each_face's_anions_and_any_foreign_ones_inside": {"top": ["1 NH2 on 1 cation at 2.18 Å, -0.67 e", "2 NH3 on 1 cation at 2.39 Å, +0.03 e", "4 O on 3 cations at 2.10 Å, -1.31 e", "1 OH on 2 cations at 2.18 Å, -0.70 e"], "bottom": ["1 NH2 on 2 cations at 2.25 Å, -0.63 e", "2 NH3 on 1 cation at 2.41 Å, +0.04 e", "4 O on 3 cations at 2.11 Å, -1.32 e", "1 OH on 1 cation at 2.12 Å, -0.72 e"]}, "cell_A": [[5.087, 0.0, 0.0], [0.849, 7.328, 0.0], [0.0, 0.0, 32.3]], "fractional_positions": {"H": "0.8604 0.8878 0.7835; 0.3158 0.9591 0.7796; 0.5541 0.4441 0.7796; 0.8038 0.2821 0.7754; 0.7783 0.6862 0.7673; 0.4261 0.1454 0.7602; 0.0295 0.7667 0.7467; 0.1582 0.0662 0.7394; 0.1308 0.4411 0.7290; 0.7879 0.0996 0.2767; 0.6796 0.9015 0.2693; 0.7188 0.4397 0.2672; 0.8825 0.6266 0.2408; 0.0630 0.8004 0.2392; 0.3749 0.2839 0.2381; 0.0753 0.2287 0.2300; 0.3353 0.0773 0.2206; 0.1739 0.6053 0.2165", "N": "0.6516 0.3527 0.7599; 0.8455 0.8057 0.7586; 0.3402 0.0279 0.7530; 0.6759 0.0082 0.2892; 0.0716 0.6626 0.2411; 0.2585 0.1780 0.2400", "O": "0.2442 0.5048 0.7117; 0.8639 0.1120 0.7023; 0.7487 0.6322 0.6935; 0.4014 0.1574 0.6750; 0.2595 0.8361 0.6742; 0.9152 0.3578 0.6449; 0.8080 0.8808 0.6397; 0.4284 0.4852 0.6366; 0.3199 0.9991 0.5955; 0.9452 0.6181 0.5904; 0.8437 0.1385 0.5856; 0.4866 0.6591 0.5596; 0.3449 0.3376 0.5581; 0.9902 0.8604 0.5314; 0.8860 0.3805 0.5271; 0.5150 0.9972 0.5220; 0.4010 0.5028 0.4817; 0.0306 0.1200 0.4767; 0.9263 0.6397 0.4723; 0.5718 0.1626 0.4457; 0.4289 0.8409 0.4444; 0.0736 0.3627 0.4179; 0.9707 0.8809 0.4134; 0.5977 0.5022 0.4085; 0.4879 0.0130 0.3675; 0.1117 0.6215 0.3633; 0.9989 0.1405 0.3598; 0.6556 0.6658 0.3301; 0.5154 0.3407 0.3298; 0.1744 0.8678 0.3073; 0.0520 0.3822 0.3018; 0.5618 0.4987 0.2531", "Hf": "0.6079 0.9076 0.6970; 0.6176 0.3664 0.6926; 0.0704 0.6209 0.6532; 0.0801 0.0838 0.6445; 0.6700 0.4150 0.5876; 0.6798 0.8743 0.5770; 0.1526 0.1244 0.5399; 0.1599 0.5819 0.5304; 0.7569 0.9177 0.4733; 0.7633 0.3766 0.4640; 0.2361 0.6261 0.4263; 0.2453 0.0845 0.4168; 0.8375 0.4197 0.3595; 0.8508 0.8768 0.3498; 0.2980 0.1334 0.3140; 0.3148 0.5876 0.3036"}}, "run_times": ["a crystal's r²SCAN+rVV10 relaxation in VASP, with steps from PET-MAD (12 atoms): 473 s on 16 vCPUs (AMD EPYC).", "a search of the faces with the learned potential PET-MAD, 7 runs (48 to 72 atoms): 98 to 666 s each on 16 vCPUs (AMD EPYC, Intel Xeon).", "a film's r²SCAN+rVV10 relaxation in VASP, with steps from PET-MAD, 4 runs (48 to 72 atoms): 456 to 1,513 s each on 16 vCPUs (AMD EPYC, Intel Xeon).", "a film's r²SCAN+rVV10 relaxation in VASP, with steps from PET-MAD, 2 runs (72 atoms): 643 to 817 s each on 32 vCPUs (AMD EPYC).", "relaxations with the learned potential PET-MAD, 7 runs (48 to 72 atoms): 20 to 49 s each on 8 vCPUs (AMD EPYC, Intel Xeon).", "a film's single points in VASP, in r²SCAN+rVV10, r²SCAN, PBEsol and the LDA, with Bader's charges by critic2, 2 runs (48 to 72 atoms): 907 to 937 s each on 16 vCPUs (AMD EPYC, Intel Xeon).", "a film's one-shot HSE06 single point in VASP, after one in r²SCAN+rVV10, 2 runs (48 to 72 atoms): 457 to 1,196 s each on 16 vCPUs (AMD EPYC, Intel Xeon).", "a crystal's single points in VASP, in r²SCAN+rVV10, r²SCAN, PBEsol and the LDA, with Bader's charges by critic2 (12 atoms): 224 s on 8 vCPUs (AMD EPYC).", "a crystal's one-shot HSE06 single point in VASP, after one in r²SCAN+rVV10, 2 runs (12 atoms): 135 to 172 s each on 8 vCPUs (AMD EPYC).", "a crystal's single points in VASP, in r²SCAN+rVV10, r²SCAN, PBEsol and the LDA, with Bader's charges by critic2 (12 atoms): 176 s on 16 vCPUs (AMD EPYC).", "a film's HSE06 single point in VASP, after one in r²SCAN+rVV10 (48 atoms): 3,229 s on 32 vCPUs (AMD EPYC).", "a crystal's HSE06 single point in VASP, after one in r²SCAN+rVV10 (12 atoms): 598 s on 32 vCPUs (AMD EPYC).", "a molecule's r²SCAN+rVV10 relaxation in VASP, and its single points in the other functionals (4 atoms): 344 s on 16 vCPUs (Intel Xeon)."]}